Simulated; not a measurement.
{"property": "adsorption energy beyond DFT", "adsorbate": "AlCl3", "adsorbate_name": "aluminium trichloride", "adsorbate_formula": "AlCl3", "surface": "TiN(111), with a full layer of O in the places of the next N", "series": ["Adsorption of the methylaluminium chlorides on TiN(111), with a full layer of O in the places of the next N, changing the number of Cl", "Adsorption of compounds of Al on TiN(111), with a full layer of O in the places of the next N, changing the ligands", "Adsorption of AlCl3 on TiN(111), changing how the surface is ended"], "definition": "The energy of the slab with one adsorbate, less those of the relaxed clean slab and the free adsorbate, so that a negative one means binding. It has no zero-point, thermal or spin–orbit term.", "slab": "The slab was cut from the bulk crystal, with 7 atomic layers, of which 4 are Ti. The lowest 3 are held at the bulk's places. A held layer of O covers its back. Its cell has 48 Ti, 36 N and 24 O, and one adsorbate on one side, which is 1.08 per nm².", "structures": "A value beyond DFT is from single points on r²SCAN+rVV10's lattice and structures, and not at its own minimum. The structure with the adsorbate is the lowest found in which it stays whole, from poses that learned potentials proposed. 1 of its Cl is bonded to 1 Ti of the surface; its Al is bonded to 1 O of the surface. Within the slab 3 Ti–N bonds opened.", "methods": {"RPA": "Exact exchange and the RPA's correlation on PBEsol's orbitals, with PAW, cutoffs of 570 eV for the orbitals and 200 eV for the response, and the DFT code's own corrections for that cutoff and for the mesh. It takes the whole slab, without spin, in a cell 26 Å high, with a shifted 2×2 mesh, and the free adsorbate in a box. The slab has Fermi–Dirac smearing of 0.1 eV.", "the functionals": "Plane-wave PAW DFT, with a dipole correction and Gaussian smearing of 0.2 eV, extrapolated to none. r²SCAN+rVV10 relaxed the slabs at a cutoff of 570 eV with a shifted 2×2 mesh, and their energies are single points with a shifted 3×3 mesh. rev-vdW-DF2 and vdW-DF2 each relaxed the lowest structure and its references again, with no search of its own (so a looser form may be lower in it) and with the slab scaled to its own lattice, at 510 eV (570 for vdW-DF2). The free adsorbate is in a box, at Γ with 0.01 eV of smearing. The DFT code's cutoffs are the middle of a smooth edge, and its single points have its search for lower electronic states. The slab's runs have no spin."}, "known_errors": {"beyond DFT": "This sort of face and adsorbate is unchecked against measurements. In tests of convergence alone, a finer mesh or a higher response cutoff moved the RPA by 0.01 eV (1%) on average.", "the functionals": "This sort of face wasn't checked against measurements. On others r²SCAN+rVV10 mostly bound small adsorbates too strongly, with mean errors of 23% for atoms, radicals and CO on bare metals, 31% for other molecules there and 41% on bare conducting compounds. Against the RPA on its own structures, on Cu, Ru, Mo and TiN, r²SCAN+rVV10 bound molecules more strongly by 0.42 eV on average (44%, in 38 cases), and atoms and radicals by 0.45 eV (12%, in 17). rev-vdW-DF2 did so by 21% and 13%. In 70 random cases, two searches that were at least as thorough as this one differed by over 0.05 eV in five (by up to 1.2 eV, or about 50%), and in a sixth only one of them found a minimum with the molecule whole. So a lower structure is missed in a few per cent or more. In 25 cases, 1.3 to 2 times the area moved the energy by 0.02 eV on average (1%), and 0.19 at most. On ten metallic faces two more held layers moved CO's and O's energies by 0.06 eV on average (2%), and by 0.13 at most."}, "notes": ["The full, ordered layer is an idealised ending.", "The energies count from a single molecule, but its vapour can be largely dimers or larger clusters, from which it would bind less strongly."], "adsorption_energy_eV": {"RPA": -1.32, "r²SCAN+rVV10": -1.55, "rev-vdW-DF2": -1.33, "vdW-DF2": -1.89}, "agreement": "All the methods agree on the sign.", "structure": {"about": "In Å, from the slab's nearest atom, with z along the outward normal.", "cell_ang": [[10.347, 0.0, 0.0], [-5.174, 8.961, 0.0], [0.0, 0.0, 30.0]], "adsorbate": ["Al 0.01 0.00 1.80", "Cl 2.27 0.00 2.55", "Cl -0.71 -1.78 2.61", "Cl -0.70 1.79 2.61"], "nearest_atoms_of_the_slab": ["O 0.00 0.00 0.00", "Ti 3.35 0.00 0.46", "O 2.54 -1.50 -0.14", "O 2.54 1.50 -0.13", "O -0.05 3.00 -0.25", "O -0.05 -3.01 -0.24", "O -2.64 -1.51 -0.22", "O -2.63 1.51 -0.22", "Ti -1.82 0.01 -1.17", "Ti 0.84 -1.47 -1.27", "Ti 0.85 1.48 -1.26", "O 5.11 0.00 -0.02", "N 1.62 0.00 -2.44", "N 4.29 -1.54 -2.44", "N 4.29 1.54 -2.44"]}, "run_times": ["the RPA on PBEsol's orbitals, in the DFT code, 2 runs (108 to 112 atoms): 184 to 211 s each on one H200.", "the RPA on PBEsol's orbitals, for the free adsorbate, in the DFT code (4 atoms): 21 s on one H100."]}